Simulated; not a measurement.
{"property": "charge levels of a point defect", "host": "rock-salt MgO", "formula": "MgO", "space_group": "Fm-3m", "defect": "Ga on a site of Mg", "symbol": "Ga_Mg", "method": "The defects' values and the gaps are calculated by DFT, and not measured. The main ones are the hybrid HSE06's, with PBE0's and r²SCAN's beside them where those were obtained. The program is the DFT code, a plane-wave PAW code, at 420 eV, with one mean-value k-point in each supercell. In every functional the cell is held at r²SCAN's lattice, and the host's sites and the distances between them are r²SCAN's. At each charge r²SCAN relaxed many starts in the small cell (sites, bonds made or broken, spins and random moves), and the best of those in the main cell. HSE06 then relaxed the best few at the charges that might be stable, with further starts where a carrier might settle on one atom. PBE0, whose gap is wider, relaxed HSE06's lowest states again. Charged cells have Kumagai and Oba's correction (Phys. Rev. B 89, 195205), by our own code, with the static permittivity. Band edges are the perfect crystal's in the same functional, a hybrid's from a coarse mesh plus r²SCAN's change to a fine one, and they aren't shifted to the measured gap. As a check of the size, r²SCAN's lowest structures were relaxed again in the large cell. There is no spin–orbit coupling, dispersion term or vibrational energy. Each run's spin is collinear and fixed. Open shells with no net spin were tried only on dangling bonds in a covalent crystal, or where some moments had turned over by themselves. Holes on separate anions were mostly tried only with parallel spins, so their net spin is undecided.", "known_error": "Against 60 measured levels of pairs, most of them in Si and none a deep one in an oxide, this method's HSE06 missed by 0.09 eV on average and by at most 0.42, so close levels or spins may be in the wrong order, and 14 of the 60 came out metastable or at or beyond a band's edge. Against 18 measured binding energies HSE06 missed by 0.21 eV on average and by at most 0.74, nearly always binding too strongly. Other functionals' values weren't checked against measurements. Levels in wide-gap oxides and nitrides are probably less sure, since they move with the share of exact exchange. The large cell moved about 95% of r²SCAN's levels and bindings by 0.09 eV or less, though it tends to move a layered host's further. Searching 61 defects again, with three times the random moves, found a lower state in HSE06 for 5 of them, by 0.2 to 0.5 eV, and at 7 of 183 stable charges.", "definitions": "Each charge has the lowest sites, shape and spin that were found for it, so a level may join states on unlike sites. Levels are thermodynamic. Stable charges, structures and unlabelled values are HSE06's. A level at or just beyond an edge is of a localised state, and may lie inside the real gap, above all where HSE06's is too narrow. Another functional's values are for the same charges, from its own valence band, and may lie outside its own gap. They're left out where no such state was obtained in it, or its lowest isn't counted. A state isn't counted if a carrier has over 30% of its weight spread on the far half of the atoms, so shallow, hydrogen-like levels are missing, and such a donor or acceptor shows as charged across the gap. Nor is one in which the host breaks down at an extreme charge, by joining its anions with more holes than the parts bring or by further atoms leaving their sites, though most that have a milder charge's shape do count, as do most pairs with v_O at +2. Such states weren't searched in full. A state's energy is its cell's less the perfect cell's, with its electrons exchanged at the valence band's top and no reservoir for its atoms. Its nearest atoms are in Å from its middle. An atom's moment is the spin in its share of the cell, which can be a neighbour's dangling bond's. A small v is a vacancy.", "notes_with_values_in_HSE06_unless_they_name_another_method": [], "band_gap_eV": {"HSE06": 6.54, "PBE0": 7.28, "r2SCAN": 5.68}, "stable_charges_in_HSE06": [1, -1], "charge_transition_levels": [{"transition": "(+1/-1)", "above_valence_band_eV": {"HSE06": 5.68, "PBE0": 6.07, "r2SCAN": 4.91, "r2SCAN_in_the_large_cell": 4.9}, "below_conduction_band_in_HSE06_eV": 0.86}], "levels_of_metastable_charges_between": [{"transition": "(+1/0)", "above_valence_band_eV": {"HSE06": 5.91, "PBE0": 6.3, "r2SCAN": 5.1, "r2SCAN_in_the_large_cell": 5.1}, "below_conduction_band_in_HSE06_eV": 0.63}, {"transition": "(0/-1)", "above_valence_band_eV": {"HSE06": 5.45, "PBE0": 5.83, "r2SCAN": 4.72, "r2SCAN_in_the_large_cell": 4.69}, "below_conduction_band_in_HSE06_eV": 1.09}], "states": [{"method": "HSE06", "charge": 1, "stable_for_fermi_levels_eV": [0.0, 5.68], "net_spin_μB": 0, "structure": "One Ga lies on a 6-fold site of Mg, with 6 O at 2.02 Å.", "energy_eV": {"HSE06": -1860.265}, "of_which_Kumagai_Oba_correction_eV": 0.215, "nearest_atoms": ["Ga 0.00 0.00 0.00", "O 0.00 0.00 -2.02", "O 2.02 0.00 0.00", "O -2.02 0.00 0.00", "O 0.00 2.02 0.00", "O 0.00 -2.02 0.00", "O 0.00 0.00 2.02"]}, {"method": "HSE06", "charge": 0, "stable_for_fermi_levels_eV": null, "net_spin_μB": 1, "structure": "One Ga lies on a 6-fold site of Mg, with 6 O at 2.16 to 2.20 Å. Its largest moments, in μB, are 0.39 on Ga.", "energy_eV": {"HSE06": -1854.351}, "of_which_Kumagai_Oba_correction_eV": 0}, {"method": "HSE06", "charge": -1, "stable_for_fermi_levels_eV": [5.68, 6.54], "net_spin_μB": 0, "structure": "One Ga lies on a 6-fold site of Mg, with 6 O at 2.30 to 2.32 Å and 6 Mg at 2.96 to 2.97 Å.", "energy_eV": {"HSE06": -1848.902}, "of_which_Kumagai_Oba_correction_eV": 0.134, "nearest_atoms": ["Ga 0.00 0.00 0.00", "O 0.00 0.00 -2.30", "O 0.00 2.30 0.01", "O 2.31 0.00 0.01", "O -2.31 0.00 0.00", "O 0.00 -2.32 0.01", "O 0.00 0.00 2.32"]}], "search": {"charges_tried": [-3, -2, -1, 0, 1], "r2SCAN_relaxations_in_the_small_cell": 222, "r2SCAN_relaxations_in_the_main_cell": 14, "HSE06_relaxations": 3}, "host_crystal": {"lattice": "relaxed in r²SCAN", "primitive_cell_Å": ["2.1022 -2.1022 0.0000", "-2.1022 0.0000 -2.1022", "2.1022 2.1022 0.0000"], "atoms_Å": ["Mg 0.0000 0.0000 0.0000", "O 2.1022 0.0000 0.0000"], "static_permittivity_in_r2SCAN_xx_yy_zz": [9.8, 9.8, 9.8], "supercells": {"small": {"atoms": 78, "nearest_image_Å": 9.9}, "main": {"atoms": 160, "nearest_image_Å": 12.6, "matrix": [[1, 4, 5], [-1, -2, 3], [3, -2, -1]], "k_point": [0.23, -0.23, -0.25]}, "large": {"atoms": 350, "nearest_image_Å": 16}}}, "run_times": ["search of many r²SCAN relaxations, four at a time, in the small cell, 5 runs (78 atoms): 279 to 678 s each on 16 vCPUs (AMD EPYC).", "r²SCAN relaxation, in the main cell, 15 runs: 43 to 113 s each on 8 vCPUs (AMD EPYC, Intel Xeon).", "HSE06 band edges, in the primitive cell (2 atoms): 10 s on 32 vCPUs (AMD EPYC).", "r²SCAN band edges, in the primitive cell, 2 runs (2 atoms): 6 to 21 s each on 32 vCPUs (AMD EPYC).", "HSE06 relaxation, in the main cell, 4 runs: 5 to 9 s each on one H100.", "r²SCAN relaxation, in the large cell, 4 runs: 5 to 7 s each on one H100.", "PBE0 relaxation, in the main cell, 4 runs: 5 to 7 s each on one H100.", "PBE0 band edges, in the primitive cell (2 atoms): 7 s on 32 vCPUs (AMD EPYC)."]}